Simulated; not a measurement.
{"formula": "Ca2Rh3PtSb4", "space_group": "P-4m2", "property": "electric field gradients and quadrupole couplings", "method": {"name": "r²SCAN", "program": "dft", "known_error": "These runs use's own PAW data, which differ from the ground state's."}, "notes": ["The gradients are for atoms at rest. Vzz is the tensor's principal value of largest size. A coupling is the size of eQVzz/h, for the isotope's tabulated quadrupole moment Q (Stone, IAEA, INDC(NDS)-0833, 2021). A site's number counts its element's sites in the structure's order.", "Spin–orbit coupling is left out, which can move the gradients at and beside Pt and Sb. In our tests it moved some heavy elements' by next to nothing, and Bi's in Bi₂Se₃ by over half.", "We haven't compared a gradient at Pt with measurement, so the known error doesn't cover it."], "structure": {"cell": {"a": 4.559, "c": 10.405}, "sites": [["Ca", "2g", 0, 0.5, 0.2455], ["Rh", "1a", 0, 0, 0], ["Rh", "2g", 0, 0.5, 0.6224], ["Pt", "1b", 0.5, 0.5, 0], ["Sb", "1c", 0.5, 0.5, 0.5], ["Sb", "1d", 0, 0, 0.5], ["Sb", "2g", 0, 0.5, 0.8691]], "relaxed_in": "r²SCAN", "starting_structure": "a calculated one from the Alexandria database"}, "values": {"sites": {"Ca": {"Vzz_1e21_V_per_m2": 0.37, "asymmetry": 0.22, "isotope": "43Ca", "quadrupole_coupling_size_MHz": 0.362, "highest_NQR_line_MHz": 0.077}, "Rh1": {"Vzz_1e21_V_per_m2": 1.31, "asymmetry": 0.0}, "Rh2": {"Vzz_1e21_V_per_m2": -3.97, "asymmetry": 0.01}, "Pt": {"Vzz_1e21_V_per_m2": 4.31, "asymmetry": 0.0, "Vzz_axis": "along c"}, "Sb1": {"Vzz_1e21_V_per_m2": -16.2, "asymmetry": 0.0, "isotope": "121Sb", "quadrupole_coupling_size_MHz": 213, "highest_NQR_line_MHz": 63.9}, "Sb2": {"Vzz_1e21_V_per_m2": -16.8, "asymmetry": 0.0, "isotope": "121Sb", "quadrupole_coupling_size_MHz": 221, "highest_NQR_line_MHz": 66.2}, "Sb3": {"Vzz_1e21_V_per_m2": 5.83, "asymmetry": 0.41, "isotope": "121Sb", "quadrupole_coupling_size_MHz": 76.5, "highest_NQR_line_MHz": 22.2}}}, "ground_state": {"method": "r²SCAN", "program": "dft", "energy_above_hull_meV_per_atom": 87, "magnetic_order": "none"}, "notes_on_the_results": {"notes": ["By Löwdin's projections in the DFT code, Pt's d orbitals hold 9.14 electrons, and dxy + dx²−y² − (dxz + dyz)/2 − dz² is −0.05, with z along the axis of Vzz. These counts move charge from anions to cations, so they compare only between sites with like neighbours, and to about 0.03 electron. A positive imbalance makes Vzz more positive, but uneven p orbitals, which aren't counted, often outweigh it.", "The gradient at Pt is what is left of large parts that cancel.", "At Ca, Rh1, Rh2, Sb1, Sb2 and Sb3, a coarser mesh of k-points may change the gradient by up to a quarter, or by 0.04 × 10²¹ V/m² where it is small."]}, "run_times": {"this_property": ["r²SCAN single point with electric field gradients (10 atoms, 1,800 k-points): 2.8 min on 4 vCPUs (Intel Xeon).", "r²SCAN single point with electric field gradients on a coarser k-mesh as a check (10 atoms, 864 k-points): 2.3 min on 4 vCPUs (Intel Xeon).", "r²SCAN single point (10 atoms, 432 k-points): 48 s on 4 vCPUs (AMD EPYC).", "Together these used 24 vCPU-minutes."]}}